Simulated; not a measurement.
{"formula": "Ga2Se3", "space_group": "Cc", "property": "relaxed structure and ground state", "method": {"name": "PBE+D3", "program": "dft", "in_general": "The crystal is relaxed with density functional theory in a plane-wave PAW code, using PBE+D3, with spin. That is PBE, a GGA functional, with the D3(BJ) correction for dispersion forces. DFT starts from a learned potential's guess (PET-MAD or PET-OMat) where that lies near the starting structure, and from the starting structure too where the guess goes far. A few collinear magnetic orders are tried wherever a moment survives, and the relaxation keeps the starting symmetry unless such an order lowers it. All this is at 0 K, for perfectly ordered crystals, without zero-point energy, spin–orbit coupling or a Hubbard U."}, "structure": {"cell": {"a": 6.681, "b": 11.662, "c": 6.665, "beta": 108.9}, "sites": [["Ga", "4a", 0, 0.0857, 0], ["Ga", "4a", 0.0302, 0.2523, 0.504], ["Se", "4a", 0.1286, 0.419, 0.3573], ["Se", "4a", 0.1402, 0.2637, 0.8933], ["Se", "4a", 0.172, 0.0782, 0.3885]], "relaxed_in": "PBE+D3", "starting_structure": "a measured one from the Crystallography Open Database", "before_relaxation": {"space_group": "Cc", "cell": {"a": 6.66, "b": 11.65, "c": 6.66, "beta": 108.12}, "sites": [["Ga", "4a", 0, 0.0798, 0], ["Ga", "4a", 0.0301, 0.2568, 0.5033], ["Se", "4a", 0.1312, 0.4207, 0.3632], ["Se", "4a", 0.1411, 0.2572, 0.8927], ["Se", "4a", 0.1678, 0.0818, 0.3884]]}}, "values": {"volume_Å3_per_atom": 24.56, "density_g_per_cm3": 5.09, "formation_energy_eV_per_atom": -0.572, "band_gap_eV": 1.1, "least_direct_gap_eV": 1.1, "magnetic_order": "none"}, "measured": ["Measured at an unlisted temperature: a = 6.660 Å, b = 11.650 Å, c = 6.660 Å and β = 108.12° (Acta Crystallographica C 39, 968, 1983; COD 2020137). The relaxed volume is the same. In the measured cell, the relaxed fractional coordinates put every atom within 0.08 Å of its measured place."], "notes_on_the_results": {"notes": ["Relaxed Ga₂Se₃: space group Cc, 10 atoms in the primitive cell, 24.56 Å³ per atom, 5.09 g/cm³", "Neighbours: Ga1 has 4 Se (1 at 2.35 and 3 at 2.47 Å) [GaSe₄ tetrahedron, angles 101 to 120°]. Ga2 has 4 Se (1 at 2.36, 1 at 2.46 and 2 at 2.47 Å) [GaSe₄ tetrahedron, angles 104 to 111°]. Se1 has 2 Ga at 2.35 and 2.36 Å (102° apart). Se2 has 3 Ga (1 at 2.46 and 2 at 2.47 Å). Se3 has 3 Ga at 2.47 Å. The shortest Ga–Ga distance is 3.67 Å.", "Formation energy: −0.572 eV per atom, from α-Ga (space group Cmce) and trigonal Se (space group P3_121).", "Magnetism: no moments survive from a start with parallel spins.", "Band gap (PBE+D3): 1.10 eV, direct, at Γ."]}, "run_times": {"this_calculation": ["PBE+D3 single point, 2 runs (10 atoms): 23 s (36 k-points, spin-polarised) and 38 s (180 k-points) on 4 vCPUs.", "PBE+D3 relaxation (10 atoms, 36 k-points, 6 steps): 27 s on 4 vCPUs (Intel Xeon).", "PBE+D3 single point with band energies, 2 runs (10 atoms, 36 k-points): 9 s (bands at 5 k-points) and 37 s (bands at 97 k-points) on 4 vCPUs.", "s-dftd3, D3 dispersion energies at several volumes (10 atoms): 1 s on 4 vCPUs (AMD EPYC).", "Together these used 9.0 vCPU-minutes."]}}